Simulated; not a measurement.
{"formula": "C13H17ClN4O", "space_group": "P-1", "property": "spin–orbit splittings at the band edges", "method": {"name": "r²SCAN with spin–orbit coupling", "program": "dft", "known_error": "In our tests on 11 semiconductors with no atom heavier than tellurium, r²SCAN's split-off energies were typically 5% under the measured ones (in Carrier and Wei, arXiv:cond-mat/0403409), while its gaps are usually too narrow, and its spin splittings have had only one test against measurement (Sakano et al., arXiv:1205.3005)."}, "notes": ["The bands, and so the gap, were made self-consistent with spin–orbit coupling, with no atom moved.", "The crystal has an inversion, which with time reversal keeps every level twofold, so no band's spins are split.", "Coordinates of k are in the reciprocal axes of the conventional cell.", "The remaining notes are on the crystal's structure and ground state.", "In a crystal of molecules, the gap in r²SCAN+rVV10 was typically 35 to 45% narrower than by G₀W₀ in our tests."], "structure": {"cell": {"a": 8.987, "b": 8.855, "c": 9.794, "alpha": 91.55, "beta": 95.85, "gamma": 116.69}, "sites": [["C", "2i", 0.0105, 0.2451, 0.0426], ["C", "2i", 0.1684, 0.7389, 0.4358], ["C", "2i", 0.1984, 0.3421, 0.0335], ["C", "2i", 0.1963, 0.9138, 0.8083], ["C", "2i", 0.2211, 0.3867, 0.8848], ["C", "2i", 0.2139, 0.6589, 0.541], ["C", "2i", 0.2544, 0.0059, 0.6968], ["C", "2i", 0.2714, 0.505, 0.1305], ["C", "2i", 0.2846, 0.232, 0.0762], ["C", "2i", 0.2826, 0.8301, 0.3482], ["C", "2i", 0.3734, 0.6729, 0.5552], ["C", "2i", 0.4293, 0.0632, 0.7199], ["C", "2i", 0.4433, 0.8418, 0.366], ["H", "2i", 0.0569, 0.1943, 0.2453], ["H", "2i", 0.0444, 0.7329, 0.4253], ["H", "2i", 0.1271, 0.5878, 0.6112], ["H", "2i", 0.1596, 0.4646, 0.8539], ["H", "2i", 0.1687, 0.2733, 0.8132], ["H", "2i", 0.1799, 0.0251, 0.6119], ["H", "2i", 0.2087, 0.5832, 0.1042], ["H", "2i", 0.22, 0.1064, 0.0214], ["H", "2i", 0.26, 0.4759, 0.2378], ["H", "2i", 0.25, 0.8922, 0.2654], ["H", "2i", 0.2889, 0.2164, 0.1865], ["H", "2i", 0.3353, 0.8873, 0.9874], ["H", "2i", 0.3548, 0.4577, 0.8763], ["H", "2i", 0.4048, 0.5796, 0.1212], ["H", "2i", 0.4136, 0.2912, 0.0517], ["H", "2i", 0.3979, 0.2325, 0.5134], ["H", "2i", 0.4204, 0.6143, 0.6323], ["O", "2i", 0.0972, 0.7696, 0.052], ["N", "2i", 0.0332, 0.8256, 0.8363], ["N", "2i", 0.332, 0.9212, 0.8889], ["N", "2i", 0.4759, 0.0134, 0.8379], ["N", "2i", 0.4824, 0.7631, 0.4696], ["Cl", "2i", 0.1956, 0.2568, 0.4481]], "relaxed_in": "r²SCAN+rVV10", "starting_structure": "a measured one from the Crystallography Open Database"}, "values": {"r²SCAN_gap_without_the_coupling_eV": 2.75, "r²SCAN_gap_with_the_coupling_eV": 2.75, "valence_top_at": "zone-boundary point k = (0, 0, 0.5)", "conduction_bottom_at": "zone-boundary point k = (0.5, 0, 0)", "valence_spin_splitting_meV": 0, "valence_spin_splitting_coefficient_α_eV_Å": 0, "conduction_spin_splitting_meV": 0, "conduction_spin_splitting_coefficient_α_eV_Å": 0}, "ground_state": {"method": "r²SCAN+rVV10", "program": "dft", "energy_above_hull_meV_per_atom": 174, "magnetic_order": "none"}, "notes_on_the_results": {"notes": ["Without the coupling, neither edge is a threefold level that lies clear of the other bands, so no split-off energy is given."]}, "run_times": {"this_property": ["r²SCAN single point, 2 runs (72 atoms): 11 s (60 k-points) and 12 s (18 k-points) on 16 vCPUs.", "r²SCAN single point with band energies, 2 runs (72 atoms, 18 k-points): 18 s (bands at 78 k-points) and 30 s (bands at 29 k-points) on 16 vCPUs.", "r²SCAN+SOC single point with band energies (72 atoms, 18 k-points, with a search for the band edges over many further k-points): 62 s on 16 vCPUs (Intel Xeon).", "Together these used 35 vCPU-minutes."]}}